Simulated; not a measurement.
{"material": "amorphous Si₆₅Mg₃₅ oxide", "family": "silicate glasses and oxynitrides", "design": {"base": "Si", "second": "Mg", "second_percent": 35, "third": null, "third_percent": 0, "fourth": null, "fourth_percent": 0, "nitrogen": 0}, "nominal_atomic_percent": {"Mg": 13.21, "O": 62.26, "Si": 24.53}, "method": "One cell of this glass, which learned potentials quenched from the melt and DFT then relaxed. One cell's values scatter about the glass's. Springs kept the hot anions from pairing. So fast a quench leaves more disorder than a real glass has, and the composition may really crystallise or unmix. VASP then calculated the cells in r²SCAN+rVV10 at one k-point, without spin. A cell counts as relaxed if no force is over 0.15 eV/Å. A learned potential proposes how the ions follow a strain or a field, and directions in which it slides are pinned. That can leave one cell's modulus a fifth too high. The moduli are Voigt's averages, an upper bound. Neighbours are counted within 1.32 times the cation's usual distance to its three nearest anions, and their means are over the cations. The mean bond length averages each kind of bond's median. The formation energy is from the elements' crystals and molecules, whose runs had their own cutoff and k-meshes, with no correction. The electrons' responses are plain r²SCAN's. The spectrum is of independent electrons on a finer mesh, with the empty bands raised by HSE06's shift. Tauc's line is fitted where α is 30,000 to 200,000 per cm, and no gap is given where it ends well below the cells' lowest transitions. The index is at 633 nm, from ε∞ in a finite field, with that spectrum's dispersion.", "check_against_measurements": {"summary": "Against measurements on dense films and bulk glasses of oxides and oxynitrides, this method's mean error, and its root-mean-square error in a change, were: density 1% low and 5% (45 cases); Young's modulus 18% low and 21% (29 cases); index 1% high and 3% (34 cases); dielectric constant κ 3% low and 37% (76 cases); Tauc gap 13% low and 23% (31 cases, and 1 with no value). Over amorphous materials of all sorts, they were 1% high and 2% for 50 bond lengths, and 1% high and 13% for 53 coordination numbers. No formation energy or thermal conductivity was compared.", "properties": {"density": {"bar": "met", "least_change_taken_as_resolved": "12%"}, "Young's modulus": {"bar": "missed, with an error in a change of 21% (23% among films), against a bar of 11% and 64% for predicting no change", "least_change_taken_as_resolved": "26%"}, "refractive index": {"bar": "missed, with an error in a change of 4.1% among films, against a bar of 3.5% and 19% for predicting no change", "least_change_taken_as_resolved": "7%"}, "dielectric constant κ": {"bar": "missed, with an error in a change of 37% (45% among films), against a bar of 15% and 90% for predicting no change", "least_change_taken_as_resolved": "57%"}, "Tauc gap": {"bar": "missed, with an error in a change of 23%, against a bar of 9% and 39% for predicting no change", "least_change_taken_as_resolved": "26%"}, "mean bond length": {"bar": "missed, with an error in a change of 2.7% among films, against a bar of 2% and 22% for predicting no change", "least_change_taken_as_resolved": "4%"}, "mean coordination number": {"bar": "missed, with an error in a change of 13% (15% among films), against a bar of 10% and 69% for predicting no change", "least_change_taken_as_resolved": "17%"}}}, "atoms_in_the_cell": {"Mg": 13, "O": 61, "Si": 24}, "density_g_per_cm3": 2.607, "youngs_modulus_gpa": 93.993, "mean_coordination": 4.297, "mean_bond_length_angstrom": 1.782, "formation_energy_ev_per_atom": -2.979, "bulk_modulus_gpa": 61.88, "shear_modulus_gpa": 37.693, "failures": [], "structure_from_the_learned_potential": {"cubic_cell_side_angstrom": 10.802, "positions_angstrom": {"Mg": [[7.308, 4.902, 2.766], [1.35, 2.978, 8.184], [2.357, 3.545, 0.308], [4.788, 5.434, 4.517], [8.165, 3.436, 0.157], [5.339, 6.074, 10.343], [5.903, 2.985, 5.85], [1.472, 9.057, 4.809], [8.638, 3.746, 5.413], [1.124, 0.814, 6.171], [10.092, 2.811, 2.295], [1.599, 8.722, 7.626], [4.189, 5.052, 7.311]], "O": [[6.687, 8.199, 9.322], [7.786, 9.678, 0.553], [2.835, 9.752, 6.068], [4.379, 3.403, 4.544], [8.733, 9.683, 8.84], [4.869, 8.818, 7.471], [3.386, 6.119, 5.712], [7.62, 2.731, 6.908], [1.135, 5.03, 5.053], [6.129, 6.994, 4.621], [0.574, 6.68, 1.697], [4.588, 8.301, 3.089], [1.812, 7.389, 3.877], [0.43, 2.758, 6.409], [10.745, 10.773, 10.076], [7.939, 3.122, 2.107], [1.222, 5.22, 10.431], [1.321, 2.205, 10.188], [7.036, 2.38, 9.57], [5.422, 5.066, 2.636], [1.82, 7.334, 8.889], [1.094, 7.578, 6.144], [4.646, 10.159, 1.3], [2.443, 4.673, 8.291], [9.527, 5.114, 0.708], [4.566, 3.126, 7.269], [5.156, 6.347, 8.443], [9.698, 9.448, 2.386], [7.098, 5.289, 0.283], [1.908, 2.5, 4.274], [0.452, 0.824, 1.746], [4.801, 0.603, 6.733], [8.817, 6.48, 9.399], [3.031, 5.887, 2.3], [4.372, 1.516, 9.231], [2.42, 1.489, 7.49], [9.332, 1.366, 8.365], [9.114, 1.08, 3.155], [7.065, 7.375, 6.838], [3.969, 1.155, 3.079], [10.149, 3.375, 4.167], [5.417, 1.716, 0.716], [9.659, 2.207, 0.378], [0.249, 10.272, 7.488], [4.942, 7.595, 0.568], [7.218, 8.836, 3.076], [8.466, 7.354, 1.254], [3.353, 3.374, 2.133], [6.371, 10.751, 9.553], [8.873, 3.896, 8.964], [0.034, 5.393, 8.135], [0.45, 10.606, 4.262], [7.254, 2.598, 4.471], [6.553, 0.741, 2.72], [4.106, 4.683, 0.183], [5.981, 4.996, 6.066], [5.495, 9.591, 5.059], [2.583, 8.437, 1.563], [0.792, 3.934, 1.72], [8.54, 5.384, 6.822], [8.025, 5.448, 4.477]], "Si": [[3.989, 1.702, 7.653], [8.274, 8.856, 1.854], [5.932, 7.67, 7.955], [7.417, 9.554, 9.778], [4.237, 8.597, 1.525], [9.988, 10.689, 8.636], [5.773, 1.37, 9.975], [5.106, 0.73, 1.99], [4.466, 9.868, 6.295], [9.233, 5.367, 8.259], [8.189, 2.517, 8.34], [10.37, 0.035, 2.921], [0.327, 5.251, 0.985], [3.402, 2.608, 3.594], [4.122, 4.802, 1.773], [1.869, 6.442, 5.315], [7.181, 6.081, 5.77], [1.452, 5.812, 8.883], [8.411, 6.2, 0.14], [7.647, 1.86, 3.137], [0.17, 1.327, 0.138], [5.914, 8.445, 3.987], [0.726, 3.463, 4.977], [2.012, 7.121, 2.287]]}}, "structure_relaxed_by_dft": {"cubic_cell_side_angstrom": 10.778, "positions_angstrom": {"Mg": [[7.3, 4.9, 2.748], [1.329, 2.97, 8.163], [2.362, 3.521, 0.295], [4.778, 5.42, 4.502], [8.144, 3.425, 0.155], [5.327, 6.047, 10.317], [5.891, 2.977, 5.84], [1.448, 9.038, 4.822], [8.611, 3.738, 5.4], [1.108, 0.815, 6.147], [10.06, 2.812, 2.279], [1.623, 8.717, 7.629], [4.188, 5.036, 7.285]], "O": [[6.669, 8.179, 9.31], [7.783, 9.664, 0.549], [2.833, 9.74, 6.048], [4.362, 3.392, 4.542], [8.702, 9.668, 8.799], [4.848, 8.786, 7.457], [3.384, 6.106, 5.7], [7.607, 2.726, 6.893], [1.128, 5.022, 5.042], [6.112, 6.984, 4.612], [0.564, 6.659, 1.695], [4.574, 8.291, 3.078], [1.801, 7.377, 3.877], [0.404, 2.758, 6.395], [10.723, 10.726, 10.056], [7.913, 3.114, 2.098], [1.217, 5.2, 10.401], [1.304, 2.201, 10.148], [7.02, 2.384, 9.545], [5.415, 5.049, 2.63], [1.851, 7.321, 8.887], [1.096, 7.566, 6.155], [4.632, 10.138, 1.28], [2.446, 4.651, 8.264], [9.501, 5.087, 0.711], [4.566, 3.121, 7.26], [5.159, 6.314, 8.419], [9.691, 9.421, 2.389], [7.077, 5.267, 0.274], [1.888, 2.49, 4.263], [0.467, 0.817, 1.742], [4.802, 0.599, 6.742], [8.811, 6.477, 9.382], [3.02, 5.869, 2.307], [4.341, 1.527, 9.229], [2.406, 1.491, 7.461], [9.335, 1.374, 8.354], [9.098, 1.08, 3.147], [7.061, 7.366, 6.826], [3.951, 1.139, 3.08], [10.115, 3.379, 4.141], [5.408, 1.731, 0.727], [9.626, 2.185, 0.379], [0.256, 10.246, 7.463], [4.921, 7.566, 0.561], [7.207, 8.825, 3.07], [8.443, 7.332, 1.261], [3.344, 3.36, 2.127], [6.345, 10.735, 9.533], [8.868, 3.895, 8.949], [0.046, 5.403, 8.103], [0.449, 10.598, 4.269], [7.232, 2.589, 4.463], [6.538, 0.725, 2.716], [4.09, 4.668, 0.175], [5.972, 4.984, 6.044], [5.493, 9.585, 5.048], [2.566, 8.42, 1.553], [0.799, 3.908, 1.715], [8.521, 5.376, 6.806], [8.017, 5.445, 4.459]], "Si": [[3.974, 1.703, 7.644], [8.266, 8.84, 1.852], [5.921, 7.647, 7.942], [7.397, 9.542, 9.753], [4.22, 8.578, 1.512], [9.97, 10.66, 8.611], [5.753, 1.381, 9.959], [5.091, 0.726, 1.986], [4.462, 9.848, 6.283], [9.224, 5.365, 8.24], [8.183, 2.514, 8.324], [10.356, 0.039, 2.917], [0.329, 5.228, 0.983], [3.385, 2.595, 3.588], [4.112, 4.788, 1.769], [1.863, 6.432, 5.313], [7.171, 6.074, 5.753], [1.467, 5.8, 8.861], [8.392, 6.183, 0.141], [7.627, 1.851, 3.129], [0.168, 1.311, 0.136], [5.902, 8.435, 3.976], [0.711, 3.459, 4.96], [2.0, 7.105, 2.287]]}}, "run_times": ["melt and quench on the learned potential PET-MAD-S 1.6 (with VASP's single points, to correct its pressure), 6 runs (98 to 101 atoms): 5,406 to 7,275 s each on 4 vCPUs (AMD EPYC).", "r²SCAN+rVV10 relaxation in VASP, 6 runs (98 to 101 atoms): 171 to 819 s each on 16 vCPUs (AMD EPYC, Intel Xeon).", "r²SCAN response to a field in VASP, 4 runs (98 to 101 atoms): 631 to 1,241 s each on 16 vCPUs (AMD EPYC, Intel Xeon).", "r²SCAN+rVV10 force constants in VASP, 4 runs (98 to 101 atoms): 439 to 648 s each on 16 vCPUs (AMD EPYC).", "r²SCAN+rVV10 elastic constants in VASP, 6 runs (98 to 101 atoms): 573 to 775 s each on 16 vCPUs (AMD EPYC, Intel Xeon).", "HSE06 levels in VASP, 4 runs (98 to 101 atoms): 84 to 129 s each on 16 vCPUs (AMD EPYC, Intel Xeon).", "r²SCAN optical spectrum in VASP, 4 runs (98 to 101 atoms): 299 to 518 s each on 16 vCPUs (AMD EPYC, Intel Xeon)."]}